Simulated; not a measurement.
{"material": "amorphous Ge₂₃Se₄₆S₃₁", "nominal_atomic_percent": {"Ge": 23.0, "S": 31.0, "Se": 46.0}, "how_its_cells_were_made": "A learned potential (a NEP) cooled 6 melts of about 100 atoms (starting temperature 1200 K) at 0.7 K/ps, under 0.3 GPa, and another, PET-MAD, annealed them. VASP, in r²SCAN+rVV10 without spin, then relaxed each glass's atoms and volume at 0 K. The melts were cooled under a load, which was chosen to bring six trial glasses near their measured densities. So fast a quench leaves more disorder than a real glass has, and the composition may really crystallise or unmix.", "cell": "Number 6 of 6. One cell's values scatter about the glass's.", "atoms_in_the_cell": {"Ge": 23, "S": 31, "Se": 46}, "structure": {"method": "A learned potential's quench, last relaxed in r²SCAN+rVV10 by our DFT code.", "cubic_cell_side_angstrom": 14.382, "positions_angstrom": {"Ge": [[14.02, 13.68, 12.85], [9.06, 2.67, 4.07], [4.0, 12.98, 6.29], [13.15, 7.06, 1.12], [7.48, 10.46, 3.91], [7.46, 9.35, 7.2], [5.47, 12.03, 8.66], [9.79, 8.72, 1.34], [12.46, 2.06, 3.85], [0.62, 10.08, 6.01], [5.6, 6.62, 6.16], [2.06, 6.33, 0.2], [7.32, 11.37, 0.8], [10.52, 6.17, 13.46], [14.31, 1.65, 10.24], [4.21, 7.76, 11.81], [3.98, 5.59, 3.02], [0.48, 4.83, 2.98], [2.17, 12.48, 0.38], [6.3, 3.63, 4.51], [14.37, 4.52, 9.07], [14.05, 7.26, 7.84], [4.72, 10.33, 13.2]], "S": [[9.75, 0.27, 11.4], [0.82, 9.16, 8.05], [4.12, 6.49, 0.99], [6.13, 10.13, 2.19], [12.95, 12.14, 11.66], [13.47, 1.38, 12.29], [8.16, 4.71, 3.91], [6.18, 13.15, 6.86], [5.19, 1.36, 13.16], [0.77, 5.41, 7.17], [2.06, 6.01, 4.06], [6.07, 9.93, 5.56], [3.63, 9.9, 11.29], [9.77, 1.74, 2.14], [0.5, 14.04, 9.41], [4.68, 3.46, 2.97], [7.69, 12.69, 4.03], [12.71, 5.75, 13.76], [11.54, 2.78, 1.92], [7.21, 1.59, 4.74], [10.15, 11.66, 9.89], [6.72, 1.79, 0.05], [8.74, 4.13, 8.08], [9.41, 6.55, 1.0], [13.06, 14.26, 3.8], [5.53, 13.49, 10.37], [12.9, 5.88, 3.02], [0.8, 7.96, 1.05], [1.81, 13.08, 12.65], [3.37, 11.68, 7.99], [7.61, 7.13, 7.07]], "Se": [[3.31, 14.26, 1.52], [5.32, 4.31, 6.55], [10.43, 7.87, 11.76], [3.18, 10.35, 0.62], [12.08, 9.15, 0.98], [12.83, 13.19, 9.68], [3.15, 12.09, 4.24], [10.28, 5.35, 9.03], [0.3, 12.42, 6.2], [11.5, 12.96, 4.54], [8.9, 10.09, 14.0], [1.14, 4.22, 0.79], [0.11, 11.88, 1.39], [3.74, 0.37, 9.99], [13.5, 8.74, 4.78], [0.28, 2.85, 4.24], [9.54, 9.29, 3.65], [4.27, 1.65, 8.12], [2.21, 6.5, 12.24], [1.58, 3.37, 10.4], [5.96, 8.31, 13.32], [8.63, 12.93, 2.04], [12.79, 2.77, 8.8], [8.97, 7.06, 10.16], [12.19, 7.71, 6.45], [3.02, 0.76, 6.33], [9.79, 4.09, 12.67], [7.52, 4.68, 12.56], [9.34, 12.29, 7.89], [9.64, 10.21, 6.85], [2.6, 9.85, 4.66], [10.9, 2.57, 5.56], [13.47, 6.51, 10.0], [13.39, 13.84, 0.74], [3.79, 7.76, 7.17], [8.81, 12.63, 11.3], [6.72, 3.99, 0.26], [9.64, 0.96, 9.33], [7.85, 2.53, 9.3], [3.32, 1.59, 14.33], [5.34, 6.46, 10.21], [12.42, 12.46, 6.75], [3.48, 6.1, 8.81], [6.61, 10.06, 9.3], [5.6, 7.08, 3.84], [6.01, 12.3, 13.43]]}}, "density": {"method": "The volume that VASP's r²SCAN+rVV10 gave after the learned potential's quench.", "known_error": "It was about 4% under the measured density in 32 chalcogenide glasses and films.", "g_per_cm3": 3.52}, "thermal_conductivity": {"method": "Calculated by the harmonic theory of Allen and Feldman, in r²SCAN+rVV10 without spin, by our plane-wave PAW DFT code. That relaxed the cell's atoms again at its volume, to 0.003 eV/Å, and found its force constants by perturbation theory, at 300 eV and Γ. They were interpolated to 4×4×4 wavevectors, with the long-ranged forces of the Born charges. A mode's diffusivity sums its couplings to the others by the heat flux, and we gave that sum's delta function a Gaussian's standard deviation of 0.49 meV, which is four spacings of the lower half of the modes. The modes have Bose–Einstein statistics, and the structure is frozen at every temperature. Anharmonicity, the long free paths of sound waves, any electrons' heat and a film's interfaces are left out.", "known_error": "It usually reads low, and it failed its check on changes. For about 35 chalcogenide glasses and films at room temperature, it gave a median of about 0.75 of the measured value, and 0.6 to 1.15 for eight in ten. Most bulk selenides read about 0.7, as did Ge₂Sb₂Te₅, the best-measured film, while one laboratory's films and two Te-rich glasses mostly read high. It followed the changes among bulk Ge–Ga–Se glasses, but among like tellurides it did worse than assuming none. Other temperatures are unchecked, and many such glasses soften or crystallise below 600 K.", "at_300_k_w_per_m_k": 0.145, "along_x_y_and_z_at_300_k_w_per_m_k": [0.173, 0.136, 0.127], "by_temperature_w_per_m_k": {"100 K": 0.128, "150 K": 0.138, "200 K": 0.142, "250 K": 0.144, "300 K": 0.145, "400 K": 0.147, "500 K": 0.148, "600 K": 0.148}}, "dielectric_response": {"method": "Perturbation theory in r²SCAN+rVV10 by our DFT code, on one shifted k-point, with the ions' part from the harmonic modes at Γ. One soft mode can dominate that part in a cell.", "known_error": "These weren't checked against measurements, and defect levels in a quenched cell's gap can inflate them. In 99 chalcogenide cells the electronic constant was a median 6% above that of a method in VASP, and the static one 9%.", "electronic_dielectric_constant": 5.48, "static_dielectric_constant": 6.87, "mean_born_charges_e": {"Ge": 2.44, "S": -1.07, "Se": -0.5}}, "run_times": ["r²SCAN+rVV10 relaxation, perturbation theory with a field and Allen–Feldman sums in our DFT code (100 atoms): 777 s on 16 vCPUs (AMD EPYC)."]}